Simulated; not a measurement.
{"formula": "C10H11Br2CuNO5S", "space_group": "P-1", "property": "electric field gradients and quadrupole couplings", "method": {"name": "r²SCAN+rVV10", "program": "dft", "known_error": "In our tests on 74 crystals, none a known magnet or with a U, 83 quadrupole couplings lay typically 10% from the measured ones, but small ones can be far off, and in four salts with nearly degenerate d orbitals Fe's Mössbauer splittings were mostly 1.6 to 3 times too large."}, "notes": ["The gradients are for atoms at rest. Vzz is the tensor's principal value of largest size. A coupling is the size of eQVzz/h, for the isotope's tabulated quadrupole moment Q (Stone, IAEA, INDC(NDS)-0833, 2021). A site's number counts its element's sites in the structure's order.", "The gradients are those of the magnetic state, whose order, uneven filling of the orbitals or slight distortion can give a site a gradient or an asymmetry that the structure's symmetry forbids. Where it makes a site's atoms differ, the largest is given. An NQR line leaves out the hyperfine field of that order, which would split it.", "Our tests had no ²H, and no ¹⁴N in a molecule. Where water or a CH₃, NH₃ or NH₄ group turns, a measured coupling is an average, and can be far smaller.", "The remaining notes are on the crystal's structure and ground state.", "r²SCAN binds monovalent Cu in oxides too weakly against divalent Cu and the metal, by about 0.1 eV for each Cu atom in our test against measurement. So it makes Cu₂O unstable against CuO and Cu, though the real one is stable.", "Without a U, the gap in r²SCAN+rVV10 of a compound with moments on an open d shell can be several times too narrow.", "r²SCAN+rVV10 can choose the wrong magnetic order, or give one to a crystal that really has none."], "caution": "Some of these results are doubtful; see the notes after them.", "structure": {"cell": {"a": 5.164, "b": 9.126, "c": 14.7, "alpha": 88.83, "beta": 90.17, "gamma": 72.66}, "sites": [["N", "2i", 0.1331, 0.0752, 0.2836], ["H", "2i", 0.0321, 0.3269, 0.456], ["H", "2i", -0.0542, 0.4311, 0.615], ["H", "2i", 0.1533, 0.4113, 0.7136], ["H", "2i", 0.1352, 0.7021, 0.7097], ["H", "2i", 0.1777, 0.1244, 0.4557], ["H", "2i", 0.2115, 0.2842, 0.3082], ["H", "2i", 0.232, 0.4596, 0.9596], ["H", "2i", 0.4085, 0.1834, 0.6026], ["H", "2i", 0.3185, -0.0126, 0.9049], ["H", "2i", 0.2938, 0.4282, 0.6041], ["H", "2i", 0.4124, 0.1386, 0.207], ["Cu", "2i", 0.035, 0.0755, 0.6733], ["C", "2i", 0.0225, 0.2214, 0.425], ["C", "2i", 0.0551, 0.2287, 0.3224], ["C", "2i", 0.1518, 0.3829, 0.6419], ["C", "2i", 0.2561, 0.2221, 0.9391], ["C", "2i", 0.3235, 0.3572, 0.9216], ["C", "2i", 0.3233, 0.0469, 0.2239], ["C", "2i", 0.3563, 0.7729, 0.1959], ["C", "2i", 0.372, 0.0919, 0.891], ["C", "2i", 0.4351, 0.9074, 0.1764], ["C", "2i", 0.4887, 0.6423, 0.1443], ["O", "2i", 0.1801, 0.7645, 0.2559], ["O", "2i", 0.2325, 0.2193, 0.6332], ["O", "2i", 0.2883, 0.8482, 0.4519], ["O", "2i", 0.3262, 0.9242, 0.6084], ["O", "2i", 0.5028, 0.6555, 0.5691], ["S", "2i", 0.298, 0.7992, 0.5483], ["Br", "2i", 0.002, 0.7771, 0.9688], ["Br", "2i", 0.3872, 0.4613, 0.166]], "relaxed_in": "r²SCAN+rVV10", "starting_structure": "a measured one from the Crystallography Open Database"}, "values": {"sites": {"N": {"Vzz_1e21_V_per_m2": -3.66, "asymmetry": 0.78, "isotope": "14N", "quadrupole_coupling_size_MHz": 1.81, "highest_NQR_line_MHz": 1.71}, "H1": {"Vzz_1e21_V_per_m2": 2.77, "asymmetry": 0.03, "isotope": "2H", "quadrupole_coupling_size_MHz": 0.191, "highest_NQR_line_MHz": 0.145}, "H2": {"Vzz_1e21_V_per_m2": 2.67, "asymmetry": 0.1, "isotope": "2H", "quadrupole_coupling_size_MHz": 0.185, "highest_NQR_line_MHz": 0.143}, "H3": {"Vzz_1e21_V_per_m2": 2.73, "asymmetry": 0.1, "isotope": "2H", "quadrupole_coupling_size_MHz": 0.189, "highest_NQR_line_MHz": 0.147}, "H4": {"Vzz_1e21_V_per_m2": 2.6, "asymmetry": 0.04, "isotope": "2H", "quadrupole_coupling_size_MHz": 0.179, "highest_NQR_line_MHz": 0.137}, "H5": {"Vzz_1e21_V_per_m2": 2.68, "asymmetry": 0.03, "isotope": "2H", "quadrupole_coupling_size_MHz": 0.185, "highest_NQR_line_MHz": 0.14}, "H6": {"Vzz_1e21_V_per_m2": 2.63, "asymmetry": 0.09, "isotope": "2H", "quadrupole_coupling_size_MHz": 0.182, "highest_NQR_line_MHz": 0.141}, "H7": {"Vzz_1e21_V_per_m2": 2.83, "asymmetry": 0.07, "isotope": "2H", "quadrupole_coupling_size_MHz": 0.196, "highest_NQR_line_MHz": 0.15}, "H8": {"Vzz_1e21_V_per_m2": 3.21, "asymmetry": 0.17, "isotope": "2H", "quadrupole_coupling_size_MHz": 0.222, "highest_NQR_line_MHz": 0.176}, "H9": {"Vzz_1e21_V_per_m2": 2.85, "asymmetry": 0.08, "isotope": "2H", "quadrupole_coupling_size_MHz": 0.197, "highest_NQR_line_MHz": 0.152}, "H10": {"Vzz_1e21_V_per_m2": 2.64, "asymmetry": 0.11, "isotope": "2H", "quadrupole_coupling_size_MHz": 0.183, "highest_NQR_line_MHz": 0.142}, "H11": {"Vzz_1e21_V_per_m2": 2.66, "asymmetry": 0.09, "isotope": "2H", "quadrupole_coupling_size_MHz": 0.184, "highest_NQR_line_MHz": 0.142}, "Cu": {"Vzz_1e21_V_per_m2": -9.32, "asymmetry": 0.31, "Vzz_axis": "at 88° to its shortest bond (to O)", "isotope": "63Cu", "quadrupole_coupling_size_MHz": 49.6, "highest_NQR_line_MHz": 25.2}, "C1": {"Vzz_1e21_V_per_m2": 1.8, "asymmetry": 0.65}, "C2": {"Vzz_1e21_V_per_m2": 2.84, "asymmetry": 0.57}, "C3": {"Vzz_1e21_V_per_m2": 4.88, "asymmetry": 0.05}, "C4": {"Vzz_1e21_V_per_m2": 3.28, "asymmetry": 0.76}, "C5": {"Vzz_1e21_V_per_m2": 2.74, "asymmetry": 0.28}, "C6": {"Vzz_1e21_V_per_m2": 3.67, "asymmetry": 0.32}, "C7": {"Vzz_1e21_V_per_m2": 2.35, "asymmetry": 0.97}, "C8": {"Vzz_1e21_V_per_m2": 2.58, "asymmetry": 0.12}, "C9": {"Vzz_1e21_V_per_m2": 1.01, "asymmetry": 0.73}, "C10": {"Vzz_1e21_V_per_m2": 3.39, "asymmetry": 0.65}, "O1": {"Vzz_1e21_V_per_m2": 12.0, "asymmetry": 0.44, "isotope": "17O", "quadrupole_coupling_size_MHz": 7.41, "highest_NQR_line_MHz": 2.15}, "O2": {"Vzz_1e21_V_per_m2": -17.8, "asymmetry": 0.65, "isotope": "17O", "quadrupole_coupling_size_MHz": 11.0, "highest_NQR_line_MHz": 3.08}, "O3": {"Vzz_1e21_V_per_m2": 12.8, "asymmetry": 0.26, "isotope": "17O", "quadrupole_coupling_size_MHz": 7.9, "highest_NQR_line_MHz": 2.34}, "O4": {"Vzz_1e21_V_per_m2": 13.3, "asymmetry": 0.38, "isotope": "17O", "quadrupole_coupling_size_MHz": 8.21, "highest_NQR_line_MHz": 2.4}, "O5": {"Vzz_1e21_V_per_m2": 12.0, "asymmetry": 0.13, "isotope": "17O", "quadrupole_coupling_size_MHz": 7.43, "highest_NQR_line_MHz": 2.22}, "S": {"Vzz_1e21_V_per_m2": -3.45, "asymmetry": 0.95, "isotope": "33S", "quadrupole_coupling_size_MHz": 5.78, "highest_NQR_line_MHz": 3.3}, "Br1": {"Vzz_1e21_V_per_m2": 74.8, "asymmetry": 0.05, "isotope": "79Br", "quadrupole_coupling_size_MHz": 558, "highest_NQR_line_MHz": 279}, "Br2": {"Vzz_1e21_V_per_m2": 74.3, "asymmetry": 0.14, "isotope": "79Br", "quadrupole_coupling_size_MHz": 554, "highest_NQR_line_MHz": 278}}}, "ground_state": {"method": "r²SCAN+rVV10", "program": "dft", "energy_above_hull_meV_per_atom": 284, "magnetic_order": "ferromagnetic", "kind_of_order_is_decided_in_this_method": false}, "notes_on_the_results": {"notes": ["By Löwdin's projections, Cu's d orbitals hold 9.29 electrons, and dxy + dx²−y² − (dxz + dyz)/2 − dz² is −0.58, with z along the axis of Vzz. These counts move charge from anions to cations, so they compare only between sites with like neighbours, and to about 0.03 electron. A positive imbalance makes Vzz more positive, but uneven p orbitals, which aren't counted, often outweigh it.", "Where the asymmetry is near 1, Vzz's sign and axis say little.", "The remaining notes are on the crystal's structure and ground state.", "Its volume ends 6% smaller than in the measured structure from which it began. The calculation leaves out thermal and zero-point expansion.", "The magnetic order is undecided, since the lowest states are too close to rank with confidence."]}, "run_times": {"this_property": ["r²SCAN+rVV10 single point with electric field gradients (62 atoms, 64 k-points, spin-polarised): 79 s on 16 vCPUs (AMD EPYC).", "r²SCAN+rVV10 single point (62 atoms, 64 k-points, spin-polarised): 3.4 min on 16 vCPUs (Intel Xeon).", "Together these used 76 vCPU-minutes."]}}